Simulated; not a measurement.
{"formula": "Ba4La2RuSbO12", "space_group": "C2/m", "property": "electric field gradients and quadrupole couplings", "method": {"name": "r²SCAN", "program": "dft", "known_error": "In our tests on 74 crystals, none a known magnet or with a U, 83 quadrupole couplings lay typically 10% from the measured ones, but small ones can be far off, and in four salts with nearly degenerate d orbitals Fe's Mössbauer splittings were mostly 1.6 to 3 times too large."}, "notes": ["The gradients are for atoms at rest. Vzz is the tensor's principal value of largest size. A coupling is the size of eQVzz/h, for the isotope's tabulated quadrupole moment Q (Stone, IAEA, INDC(NDS)-0833, 2021). A site's number counts its element's sites in the structure's order.", "Spin–orbit coupling is left out, which can move the gradients at and beside Sb. In our tests it moved some heavy elements' by next to nothing, and Bi's in Bi₂Se₃ by over half.", "The gradients are those of the magnetic state, whose order, uneven filling of the orbitals or slight distortion can give a site a gradient or an asymmetry that the structure's symmetry forbids. Where it makes a site's atoms differ, the largest is given. An NQR line leaves out the hyperfine field of that order, which would split it.", "The remaining notes are on the crystal's structure and ground state.", "The magnetic orders were compared without spin–orbit coupling, which is strong on Ru, and can change which is lowest.", "r²SCAN can choose the wrong magnetic order, or give one to a crystal that really has none."], "caution": "Some of these results are doubtful; see the notes after them.", "values": {"sites": {"Ba1": {"Vzz_1e21_V_per_m2": -3.58, "asymmetry": 0.77, "isotope": "137Ba", "quadrupole_coupling_size_MHz": 20.4, "highest_NQR_line_MHz": 11.2}, "Ba2": {"Vzz_1e21_V_per_m2": -4.78, "asymmetry": 0.66, "isotope": "137Ba", "quadrupole_coupling_size_MHz": 27.3, "highest_NQR_line_MHz": 14.6}, "La": {"Vzz_1e21_V_per_m2": -2.79, "asymmetry": 0.66, "isotope": "139La", "quadrupole_coupling_size_MHz": 13.9, "highest_NQR_line_MHz": 2.84}, "Ru": {"Vzz_1e21_V_per_m2": -0.48, "asymmetry": 0.83, "isotope": "101Ru", "quadrupole_coupling_size_MHz": 5.33, "highest_NQR_line_MHz": 1.45}, "Sb": {"Vzz_1e21_V_per_m2": 0.34, "asymmetry": 0.96, "Vzz_axis": "along b", "isotope": "121Sb", "quadrupole_coupling_size_MHz": 4.43, "highest_NQR_line_MHz": 1.18}, "O1": {"Vzz_1e21_V_per_m2": 4.84, "asymmetry": 0.18, "isotope": "17O", "quadrupole_coupling_size_MHz": 3.0, "highest_NQR_line_MHz": 0.893}, "O2": {"Vzz_1e21_V_per_m2": 6.39, "asymmetry": 0.25, "isotope": "17O", "quadrupole_coupling_size_MHz": 3.95, "highest_NQR_line_MHz": 1.17}, "O3": {"Vzz_1e21_V_per_m2": 4.71, "asymmetry": 0.07, "isotope": "17O", "quadrupole_coupling_size_MHz": 2.91, "highest_NQR_line_MHz": 0.873}, "O4": {"Vzz_1e21_V_per_m2": 5.99, "asymmetry": 0.06, "isotope": "17O", "quadrupole_coupling_size_MHz": 3.71, "highest_NQR_line_MHz": 1.11}}}, "structure": {"cell": {"a": 10.494, "b": 6.062, "c": 10.58, "beta": 108.97}, "sites": [["Ba", "4i", 0.1222, 0, 0.371], ["Ba", "4i", 0.3707, 0, 0.1155], ["La", "4i", 0.2511, 0, 0.7482], ["Ru", "2a", 0, 0, 0], ["Sb", "2d", 0, 0.5, 0.5], ["O", "4i", 0.0932, 0, 0.8659], ["O", "4i", 0.4212, 0, 0.6479], ["O", "8j", 0.1245, 0.2279, 0.1009], ["O", "8j", 0.131, 0.2678, 0.5952]], "relaxed_in": "r²SCAN", "starting_structure": "a calculated one from the Materials Project"}, "ground_state": {"method": "r²SCAN", "program": "dft", "energy_above_hull_meV_per_atom": 0, "magnetic_order": "antiferromagnetic"}, "notes_on_the_results": {"notes": ["By Löwdin's projections, Sb's p orbital along the axis of Vzz holds 0.60 electrons, and the two across it 0.60 each on average. These counts move charge from anions to cations, so they compare only between sites with like neighbours, and to about 0.03 electron. In our tests an imbalance of under 0.2 electron followed the gradient poorly.", "Where the asymmetry is near 1, Vzz's sign and axis say little.", "The remaining notes are on the crystal's structure and ground state.", "The crystal's relaxation began in space group P-1 with 20 atoms in the primitive cell, and ended within 0.03 Å of the higher symmetry of space group C2/m.", "A non-collinear magnetic order, of which none was calculated, is likely to be lower.", "Without a U, the gap in r²SCAN of a compound with moments on an open d shell can be several times too narrow."]}, "run_times": {"this_property": ["r²SCAN single point with electric field gradients (40 atoms, 72 k-points, spin-polarised): 1.7 min on 16 vCPUs (AMD EPYC).", "r²SCAN single point (40 atoms, 72 k-points, spin-polarised): 2.4 min on 16 vCPUs (AMD EPYC).", "Together these used 66 vCPU-minutes."]}}